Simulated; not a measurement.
{"formula": "Rb2MnFeSe4", "space_group": "Fddd", "property": "altermagnetism and spin splitting", "method": {"name": "r²SCAN+rVV10", "program": "dft", "known_error": "Its classing of a given order agreed with a second analysis for all 137 antiferromagnets in our tests, so it is as sure as the calculated order and structure."}, "notes": ["The remaining notes are on the crystal's structure and ground state.", "Without a U, r²SCAN+rVV10 can turn an insulating sulfide or selenide with moments into a metal, as r²SCAN did GaV₄S₈ in our tests, though most such metals had no gap in HSE06 either.", "r²SCAN+rVV10 can give a metal moments that are too large, or that the real one lacks, and can choose the wrong order."], "caution": "The crystal's structure or ground state is in some doubt; see the notes after the results.", "structure": {"origin_choice": 2, "cell": {"a": 5.829, "b": 13.235, "c": 24.306}, "sites": [["Rb", "16g", 0.125, 0.125, 0.4465], ["Mn", "8a", 0.125, 0.125, 0.125], ["Fe", "8b", 0.125, 0.125, 0.625], ["Se", "32h", 0.1276, 0.2759, 0.32]], "relaxed_in": "r²SCAN+rVV10", "starting_structure": "a calculated one from the Alexandria database"}, "values": {"is_altermagnet": false, "largest_spin_moment_within_a_sphere_μB": 3.46}, "ground_state": {"method": "r²SCAN+rVV10", "program": "dft", "energy_above_hull_meV_per_atom": 39, "magnetic_order": "antiferromagnetic"}, "notes_on_the_results": {"notes": ["In the calculated order, spins are opposed in all of the Fe–Mn pairs at 2.91 Å. The real crystal's pattern can be another.", "It isn't an altermagnet, since a translation takes one spin's atoms to the other's, which makes the two spins' bands the same at every k-point. None of the orders that were searched is one.", "The remaining notes are on the crystal's structure and ground state.", "In its magnetic order, a distortion strains the crystal by up to 0.7% and shifts atoms by up to 0.03 Å, which is averaged out in the structure that is given."]}}